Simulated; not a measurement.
{"formula": "TaNbTe4", "space_group": "P1", "property": "band gap", "method": {"name": "HSE06, without phonons or spin–orbit coupling, but for the values that name the coupling", "program": "dft", "known_error": "In our tests HSE06 closed several narrow gaps, of up to 0.3 eV, and an optical one of 0.75 eV. A zero can also be false where the real crystal has a lower symmetry."}, "notes": ["The calculation keeps the crystal's symmetry, so it could miss a gap that needs orbitals or charges to order, or atoms to pair."], "values": {"band_gap_eV": 0.0, "band_gap_with_spin_orbit_eV": 0.0}, "structure": {"cell": {"a": 7.328, "b": 7.638, "c": 9.877, "alpha": 110.62, "beta": 100.69, "gamma": 103.89}, "sites": [["Ta", "1a", 0, 0, 0], ["Ta", "1a", 0.1743, 0.9867, 0.7089], ["Ta", "1a", 0.6735, 0.9867, 0.7088], ["Nb", "1a", 0.3486, 0.9736, 0.4204], ["Nb", "1a", 0.4995, 0.9997, 0.9983], ["Nb", "1a", 0.8484, 0.9736, 0.4205], ["Te", "1a", 0.0229, 0.6892, 0.4034], ["Te", "1a", 0.1314, 0.1971, 0.3284], ["Te", "1a", 0.2164, 0.7772, 0.0901], ["Te", "1a", 0.3241, 0.2835, 0.016], ["Te", "1a", 0.3564, 0.7043, 0.7211], ["Te", "1a", 0.4917, 0.2694, 0.6976], ["Te", "1a", 0.5232, 0.689, 0.4033], ["Te", "1a", 0.6314, 0.1967, 0.3285], ["Te", "1a", 0.7172, 0.7774, 0.0902], ["Te", "1a", 0.8257, 0.2835, 0.0159], ["Te", "1a", 0.8571, 0.7054, 0.7233], ["Te", "1a", 0.9917, 0.2692, 0.6973]], "relaxed_in": "r²SCAN+rVV10", "starting_structure": "a calculated one from the Materials Project"}, "ground_state": {"method": "r²SCAN+rVV10", "program": "dft", "energy_above_hull_meV_per_atom": 8, "band_gap_eV": 0.0, "band_gap_with_spin_orbit_eV": 0.0, "magnetic_order": "none"}, "notes_on_the_results": {"notes": ["When HSE06 is made self-consistent with spin–orbit coupling, there is still no gap."]}, "run_times": {"this_property": ["HSE06 single point with band energies (18 atoms, 36 k-points, bands at 11 k-points): 6.1 min on 32 vCPUs (AMD EPYC).", "HSE06 single point (18 atoms, 36 k-points): 3.0 min on 32 vCPUs (AMD EPYC).", "r²SCAN+SOC single point with band energies (18 atoms, 72 k-points, with a search for the band edges over many further k-points): 3.2 min on 16 vCPUs (Intel Xeon).", "HSE06+SOC single point with band energies (18 atoms, 36 k-points, bands at 4 k-points): 94 min on 8 vCPUs (Intel Xeon).", "r²SCAN single point (18 atoms, 24 k-points): 60 s on 4 vCPUs (Intel Xeon).", "r²SCAN single point (18 atoms, 210 k-points): 2.2 min on 16 vCPUs (Intel Xeon).", "r²SCAN single point with band energies (18 atoms, 100 k-points, bands at 292 k-points): 4.8 min on 16 vCPUs (Intel Xeon).", "Together these used 20 vCPU-hours."]}}